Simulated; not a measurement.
{"property": "hyperfine couplings of a paramagnetic defect, as ESR and ENDOR would see them", "host": "wurtzite GaN", "formula": "GaN", "defect": "Mn on a site of Ga next to an interstitial F", "symbol": "Mn_Ga–F_i", "charge": 2, "spin_S": "1/2", "method": "Every coupling is calculated by DFT, and not measured, in the plane-wave PAW program VASP 6.6.1 (a patched build), with the tensors as in Szász, Hornos, Marsman and Gali (Phys. Rev. B 88, 075202). Each is under its method's name: the screened hybrid HSE06; DD-PBE0, an unscreened hybrid with a share of 1/ε∞ = 0.184 of exact exchange (with ε∞ from r²SCAN in our DFT code); the meta-GGA r²SCAN; or the GGA PBEsol. With less exact exchange a trapped carrier tends to spread further. The cell has 156 sites, on r²SCAN's lattice from our DFT code, with the Γ point alone, a cutoff of 405 eV and the PAW files F, Ga_d_GW, Mn_pv and N. The starting structure and the spin came from an earlier search over sites, shapes and spins, in r²SCAN and HSE06 in our DFT code. HSE06 relaxed it at that spin, aiming at forces under 0.05 eV/Å. Each method was then made self-consistent at that one structure and spin, from HSE06's orbitals. To show the one k-point's error, which is probably smaller in the hybrids, PBEsol was also run on a 2×2×2 Monkhorst–Pack mesh. The contact term includes VASP's perturbative term for the core's polarisation at F, Mn and N, which VASP finds with a GGA's potential in every method. It leaves out the frozen core's polarisation at Ga. The calculation is scalar-relativistic, with no spin–orbit coupling, and so has no g shift and no orbital term. It has no vibrations either. Nuclear spins, moments and abundances are from EasySpin's table, after Stone (IAEA INDC(NDS)-0658 and 0650).", "lab_check": "For transition-metal guests' own nuclei, the method missed its check against 28 measured couplings: HSE06's median error in a coupling's size was 39%, with 8 within 30%. DD-PBE0's was 39%, r²SCAN's 51% and PBEsol's 48%. Even the 16 d³ and d⁵ ions of V to Fe, which have little orbital moment, were all too small in size in HSE06, by 30 to 57%. The 5 d⁷ and d⁸ ions of Co, Ni and Cu, whose orbital term is left out, were all too large, by 15 to 216%. For nuclei other than transition-metal guests' own, the method passed its check against 73 measured couplings of 45 centres: HSE06's median error in a coupling's size was 7%, with 65 within 30%. DD-PBE0's was 7%, r²SCAN's 10% and PBEsol's 19%. HSE06's median error in 16 measured quadrupole couplings' sizes was 8%, and 58 of 71 centres had the point group of their source's model. Signs weren't checked, and many of the measured values were read from abstracts or from others' tables. Another 8 measured centres have no finished calculation.", "known_error": "In tests in HSE06 on a few centres, the largest coupling of the atom with the most spin changed by up to 7% in a cell twice as large (5 centres, in SiC, AlN, Si₃N₄ and HfO₂), by up to 3% with a higher cutoff and finer grids (9 centres), and by under 1% when relaxed further (10). In the first two of those tests, weaker couplings changed by up to 11% and 6%. All of those were at the Γ point. For five more centres in smaller cells of InGaZnO₄, In₂O₃ and ZnO, three of them at a mean-value point, the higher cutoff and finer grids changed none by over 4%. In narrower gaps the spin reaches further, and the errors are larger: for Se⁺ in Si, in PBEsol, 512 sites on a mesh changed the nearest Si's coupling by about 20%, and a weaker one by over a factor of two. Each PAW file was tested on a few small radicals or free ions, against all-electron X2C in PySCF in the same functional, with the coupling's operator by our own code. Each isotope below has VASP's error in a for the worst test with s-like spin, and for the worst with pure p or d spin, whose a comes from polarisation alone, where there was such a test. Those errors are percentages of the all-electron HSE06 value, and a positive one lies on the side away from zero. With p or d spin, much of r²SCAN's and PBEsol's difference from HSE06 in a is this error in the core's treatment, so b and the atoms' spins compare the functionals more fairly. The field gradients weren't tested in that way. Quadrupole couplings of B, Zn, Ga, Ge and In may be somewhat off. Searching 61 defects again, with three times the random moves, found a lower state at 7 of their 183 stable charges (4%).", "definitions": "Couplings are for H = S·A·I, with the state's whole spin S, and include the sign of the isotope's magnetic moment. The isotropic part a is the contact term. The axial part b is half of the dipolar principal value of largest size, so an axial tensor has a + 2b along its axis and a − b across it. At g = 2, 28.0 MHz splits a line by 1 mT. Vzz is the electric field gradient's principal value of largest size, and η is |Vxx − Vyy|/|Vzz|. In the methods other than HSE06, b and Vzz are from the principal values whose axes lie nearest to HSE06's. An atom's spin is the net spin, in electrons, of all the space that is nearer to it than to any other atom, so a vacancy's is shared among its neighbours. The parts by angular momentum are those within its PAW sphere, which misses much of a diffuse orbital and can take in some of a neighbour's. Places are in Å from the defect's middle. They and the axes are in the Cartesian frame of the primitive cell below. A small v is a vacancy.", "notes": ["In HSE06 the opposed spins add to -0.71, with up to -0.54 on one atom. If that is a further unpaired electron, and not just polarisation, one determinant isn't a pure spin state, and these couplings lack the projection on to one, which can change them by a third or more.", "Spin lies in the d shell of Mn. Except in high-spin d⁵ and octahedral d³, the missing orbital term can change its couplings by up to a factor of three, or even their sign."], "structure_in_HSE06": {"in_words": "One F lies between the sites, with 2 Ga at 1.91 Å and 1 N at 2.04 Å. One Mn lies on a 4-fold site of Ga, with 4 N at 1.56 to 1.90 Å. Those two atoms are 3.10 Å apart. Of the host's other atoms, these have drawn apart: Ga–N from 1.95 to 2.99 Å and N–Ga from 1.95 to 2.98 Å.", "atoms_as_element_x_y_z_spin": ["F 0.34 0.19 1.50 -0.06", "Mn -0.34 -0.19 -1.50 1.72", "N -0.83 -0.47 -0.04 -0.54", "N -0.34 1.58 -1.89 -0.03", "N 1.20 -1.09 -1.89 -0.03", "N -1.92 -1.11 -2.01 -0.05", "Ga 1.59 -1.24 1.54 0.00", "Ga -0.28 2.00 1.53 0.00", "Ga -0.27 -0.16 3.93 0.00", "N 1.35 -1.15 3.42 0.00", "N -0.32 1.74 3.42 0.00"]}, "spin_on_all_atoms_by_element": {"HSE06": {"F": -0.06, "Ga": 0.05, "Mn": 1.72, "N": -0.71}, "DD-PBE0": {"F": -0.05, "Ga": 0.05, "Mn": 1.48, "N": -0.48}, "r²SCAN": {"F": -0.04, "Ga": 0.05, "Mn": 1.32, "N": -0.34}, "PBEsol": {"F": -0.02, "Ga": 0.05, "Mn": 0.95, "N": 0.01}, "PBEsol on the mesh": {"F": -0.02, "Ga": 0.05, "Mn": 0.95, "N": 0.01}}, "isotopes": {"¹⁹F": {"I": "1/2", "γ/2π_MHz/T": 40.078, "natural_abundance_percent": 100.0, "tests_on_radicals": {"with s-like spin": {"all_electron_a_in_HSE06_MHz": 999, "VASP's_error_percent": {"HSE06": -1, "r²SCAN": 7, "PBEsol": 0}}, "with pure p spin": {"all_electron_a_in_HSE06_MHz": 153, "VASP's_error_percent": {"HSE06": 32, "r²SCAN": 205, "PBEsol": 59}}, "VASP's_error_in_b_in_HSE06_percent": 1}}, "⁵⁵Mn": {"I": "5/2", "γ/2π_MHz/T": 10.529, "Q_barn": 0.33, "natural_abundance_percent": 100.0, "tests_on_radicals": {"with pure d spin": {"all_electron_a_in_HSE06_MHz": -291, "VASP's_error_percent": {"HSE06": -9, "r²SCAN": 13, "PBEsol": 0}}}}, "¹⁴N": {"I": "1", "γ/2π_MHz/T": 3.078, "Q_barn": 0.02044, "natural_abundance_percent": 99.632, "tests_on_radicals": {"with s-like spin": {"all_electron_a_in_HSE06_MHz": 127, "VASP's_error_percent": {"HSE06": 2, "r²SCAN": 13, "PBEsol": 5}}, "with pure p spin": {"all_electron_a_in_HSE06_MHz": 26.2, "VASP's_error_percent": {"HSE06": 6, "r²SCAN": 67, "PBEsol": 22}}, "VASP's_error_in_b_in_HSE06_percent": 3}}, "⁶⁹Ga": {"I": "3/2", "γ/2π_MHz/T": 10.248, "Q_barn": 0.171, "natural_abundance_percent": 60.108, "tests_on_radicals": {"with s-like spin": {"all_electron_a_in_HSE06_MHz": 1783, "VASP's_error_percent": {"HSE06": -1, "r²SCAN": -3, "PBEsol": 0}}, "with pure p spin": {"all_electron_a_in_HSE06_MHz": -310, "VASP's_error_percent": {"HSE06": 22, "r²SCAN": 31, "PBEsol": 5}}, "VASP's_error_in_b_in_HSE06_percent": -2}}}, "about_the_shells": "No symmetry was imposed on the runs. The approximate point group has those of the crystal's operations that keep the nearby atoms within 0.07 Å (0.2 Å in a flexible network, if its bonds match), and the main spins and their couplings within 15%, in HSE06 or on a mesh if one was run. Spins and tensors are averaged over it, since the supercell and its k-point often have less symmetry than the defect. Where they split like nuclei by more than that, the group found is too low. A shell is the nuclei of one element that lie about as far from the defect's middle and whose principal values match within about 5% of the largest, by symmetry or by chance. Its values are their mean, and its place, neighbours and axis are those of one of them. Only the defect's own atoms, those with the most spin and the most strongly coupled are given, and none that lies nearly as close to the defect's image in the next cell. The values are for one frozen structure, whose spin can be gathered on fewer atoms than ESR finds. A real centre that hops or tunnels between like distortions shows their average, and one on another of the host's sites may differ.", "approximate_point_group": "Cs", "shells": [{"nucleus": "¹⁹F", "count": 1, "role": "the defect's own", "place_Å": "0.34 0.19 1.50", "from_the_nearest_atom_with_the_most_spin_Å": 3.1, "neighbours": "2 Ga at 1.91 Å and 1 N at 2.04 Å", "spin_on_each_atom": {"HSE06": -0.056, "DD-PBE0": -0.046, "r²SCAN": -0.04, "PBEsol": -0.015, "PBEsol on the mesh": -0.016}, "spin_in_its_sphere_in_HSE06": {"s": -0.003, "p": -0.049}, "isotropic_a_MHz": {"HSE06": -293, "DD-PBE0": -226, "r²SCAN": -204, "PBEsol": -60.5, "PBEsol on the mesh": -58.8}, "core's_part_of_a_in_HSE06_MHz": 74.6, "axial_b_MHz": {"HSE06": -106, "DD-PBE0": -87.2, "r²SCAN": -75.0, "PBEsol": -28.2, "PBEsol on the mesh": -28.4}, "principal_values_in_HSE06_MHz": [-505, -189, -186], "axis_of_b_in_HSE06": "0.48 0.27 0.84"}, {"nucleus": "⁵⁵Mn", "count": 1, "role": "the defect's own and the one with the most spin in HSE06", "place_Å": "-0.34 -0.19 -1.50", "neighbours": "4 N at 1.56 to 1.90 Å", "spin_on_each_atom": {"HSE06": 1.722, "DD-PBE0": 1.479, "r²SCAN": 1.323, "PBEsol": 0.952, "PBEsol on the mesh": 0.951}, "spin_in_its_sphere_in_HSE06": {"s": 0.016, "p": 0.007, "d": 1.666}, "isotropic_a_MHz": {"HSE06": -47.1, "DD-PBE0": -60.8, "r²SCAN": -32.3, "PBEsol": -74.5, "PBEsol on the mesh": -74.2}, "core's_part_of_a_in_HSE06_MHz": -413, "axial_b_MHz": {"HSE06": -93.1, "DD-PBE0": -98.0, "r²SCAN": -92.1, "PBEsol": -111, "PBEsol on the mesh": -111}, "principal_values_in_HSE06_MHz": [-233, 86.9, 5.09], "axis_of_b_in_HSE06": "-0.60 -0.35 0.72", "quadrupole_coupling_eQVzz/h_MHz": {"HSE06": -29.7, "DD-PBE0": -29.4, "r²SCAN": -33.2, "PBEsol": -35.5, "PBEsol on the mesh": -35.3}, "η_in_HSE06": 0.59}, {"nucleus": "¹⁴N", "count": 1, "place_Å": "-0.83 -0.47 -0.04", "from_the_nearest_atom_with_the_most_spin_Å": 1.56, "neighbours": "1 Mn at 1.56 Å and 1 Ga at 2.03 Å", "spin_on_each_atom": {"HSE06": -0.537, "DD-PBE0": -0.391, "r²SCAN": -0.309, "PBEsol": -0.067, "PBEsol on the mesh": -0.07}, "spin_in_its_sphere_in_HSE06": {"s": -0.016, "p": -0.403}, "isotropic_a_MHz": {"HSE06": -25.6, "DD-PBE0": -18.2, "r²SCAN": -24.6, "PBEsol": -4.83, "PBEsol on the mesh": -4.82}, "core's_part_of_a_in_HSE06_MHz": 30.6, "axial_b_MHz": {"HSE06": -21.1, "DD-PBE0": -17.3, "r²SCAN": -15.1, "PBEsol": -5.87, "PBEsol on the mesh": -5.85}, "principal_values_in_HSE06_MHz": [-67.8, -6.71, -2.4], "axis_of_b_in_HSE06": "0.75 0.43 0.50", "quadrupole_coupling_eQVzz/h_MHz": {"HSE06": 4.42, "DD-PBE0": 4.44, "r²SCAN": 4.05, "PBEsol": 3.54, "PBEsol on the mesh": 3.54}, "η_in_HSE06": 0.04}, {"nucleus": "⁶⁹Ga", "count": 2, "place_Å": "-1.91 -2.96 -1.26", "from_the_nearest_atom_with_the_most_spin_Å": 3.19, "neighbours": "4 N at 1.93 to 1.99 Å", "spin_on_each_atom": {"HSE06": 0.009, "DD-PBE0": 0.008, "r²SCAN": 0.009, "PBEsol": 0.009, "PBEsol on the mesh": 0.009}, "spin_in_its_sphere_in_HSE06": {"s": 0.003, "p": 0.006}, "isotropic_a_MHz": {"HSE06": 49.4, "DD-PBE0": 47.3, "r²SCAN": 51.2, "PBEsol": 54.5, "PBEsol on the mesh": 59.5}, "axial_b_MHz": {"HSE06": 3.83, "DD-PBE0": 4.0, "r²SCAN": 4.25, "PBEsol": 4.66, "PBEsol on the mesh": 4.61}, "principal_values_in_HSE06_MHz": [57.0, 46.0, 45.1], "axis_of_b_in_HSE06": "0.07 0.89 -0.46", "quadrupole_coupling_eQVzz/h_MHz": {"HSE06": 13.1, "DD-PBE0": 12.9, "r²SCAN": 12.3, "PBEsol": 12.2, "PBEsol on the mesh": 12.0}, "η_in_HSE06": 0.95}, {"nucleus": "⁶⁹Ga", "count": 2, "place_Å": "2.88 -0.16 -1.20", "from_the_nearest_atom_with_the_most_spin_Å": 3.24, "neighbours": "4 N at 1.93 to 2.04 Å", "spin_on_each_atom": {"HSE06": 0.004, "DD-PBE0": 0.004, "r²SCAN": 0.005, "PBEsol": 0.006, "PBEsol on the mesh": 0.006}, "spin_in_its_sphere_in_HSE06": {"s": 0.003, "p": 0.002, "d": -0.001}, "isotropic_a_MHz": {"HSE06": 45.5, "DD-PBE0": 41.3, "r²SCAN": 45.3, "PBEsol": 42.8, "PBEsol on the mesh": 40.7}, "axial_b_MHz": {"HSE06": 1.5, "DD-PBE0": 1.8, "r²SCAN": 2.19, "PBEsol": 2.75, "PBEsol on the mesh": 2.77}, "principal_values_in_HSE06_MHz": [48.5, 44.2, 43.9], "axis_of_b_in_HSE06": "0.98 0.11 0.15", "quadrupole_coupling_eQVzz/h_MHz": {"HSE06": 27.3, "DD-PBE0": 27.1, "r²SCAN": 26.3, "PBEsol": 26.0, "PBEsol on the mesh": 25.9}, "η_in_HSE06": 0.25}, {"nucleus": "⁶⁹Ga", "count": 1, "place_Å": "-2.09 -1.21 1.37", "from_the_nearest_atom_with_the_most_spin_Å": 3.51, "neighbours": "4 N at 1.90 to 2.03 Å", "spin_on_each_atom": {"HSE06": 0.0, "DD-PBE0": 0.0, "r²SCAN": 0.001, "PBEsol": 0.0, "PBEsol on the mesh": 0.0}, "spin_in_its_sphere_in_HSE06": {"s": 0.002, "p": 0.001, "d": -0.004}, "isotropic_a_MHz": {"HSE06": 46.0, "DD-PBE0": 33.8, "r²SCAN": 26.8, "PBEsol": 9.76, "PBEsol on the mesh": 10.2}, "axial_b_MHz": {"HSE06": -1.82, "DD-PBE0": -1.54, "r²SCAN": -0.99, "PBEsol": -1.01, "PBEsol on the mesh": -1.05}, "principal_values_in_HSE06_MHz": [48.2, 47.4, 42.4], "axis_of_b_in_HSE06": "0.73 0.42 -0.54", "quadrupole_coupling_eQVzz/h_MHz": {"HSE06": 61.0, "DD-PBE0": 60.4, "r²SCAN": 58.4, "PBEsol": 57.1, "PBEsol on the mesh": 57.2}, "η_in_HSE06": 0.08}, {"nucleus": "⁶⁹Ga", "count": 2, "place_Å": "1.26 -2.96 -1.21", "from_the_nearest_atom_with_the_most_spin_Å": 3.21, "neighbours": "4 N at 1.93 to 2.00 Å", "spin_on_each_atom": {"HSE06": 0.005, "DD-PBE0": 0.004, "r²SCAN": 0.004, "PBEsol": 0.003, "PBEsol on the mesh": 0.003}, "spin_in_its_sphere_in_HSE06": {"s": 0.002, "p": 0.003}, "isotropic_a_MHz": {"HSE06": 36.1, "DD-PBE0": 28.1, "r²SCAN": 25.0, "PBEsol": 11.3, "PBEsol on the mesh": 12.7}, "axial_b_MHz": {"HSE06": 1.75, "DD-PBE0": 1.45, "r²SCAN": 1.27, "PBEsol": 0.79, "PBEsol on the mesh": 0.77}, "principal_values_in_HSE06_MHz": [39.6, 34.6, 34.0], "axis_of_b_in_HSE06": "-0.17 0.88 -0.43", "quadrupole_coupling_eQVzz/h_MHz": {"HSE06": 19.6, "DD-PBE0": 19.6, "r²SCAN": 19.2, "PBEsol": 19.2, "PBEsol on the mesh": 19.0}, "η_in_HSE06": 0.42}, {"nucleus": "⁶⁹Ga", "count": 2, "place_Å": "1.28 -1.11 -3.90", "from_the_nearest_atom_with_the_most_spin_Å": 3.04, "neighbours": "4 N at 1.92 to 2.01 Å", "spin_on_each_atom": {"HSE06": 0.005, "DD-PBE0": 0.005, "r²SCAN": 0.006, "PBEsol": 0.006, "PBEsol on the mesh": 0.006}, "spin_in_its_sphere_in_HSE06": {"s": 0.002, "p": 0.004}, "isotropic_a_MHz": {"HSE06": 33.2, "DD-PBE0": 31.4, "r²SCAN": 35.4, "PBEsol": 34.0, "PBEsol on the mesh": 33.3}, "axial_b_MHz": {"HSE06": 2.71, "DD-PBE0": 2.86, "r²SCAN": 3.09, "PBEsol": 3.22, "PBEsol on the mesh": 3.28}, "principal_values_in_HSE06_MHz": [38.6, 31.0, 30.0], "axis_of_b_in_HSE06": "-0.10 0.04 0.99", "quadrupole_coupling_eQVzz/h_MHz": {"HSE06": 25.0, "DD-PBE0": 24.7, "r²SCAN": 24.0, "PBEsol": 23.5, "PBEsol on the mesh": 23.5}, "η_in_HSE06": 0.21}], "agreement_between_methods": {"about": "Each is against HSE06. The overlap is 1 − Σ|s − s′|/Σ(|s| + |s′|) over all atoms, and is 1 where their spins are the same. The counts and the mean are over the shells above that have a principal value of 5 MHz or more in HSE06, and the mean is of the changes' sizes, in the principal value whose axis lies nearest to that of HSE06's largest.", "DD-PBE0": {"overlap_of_the_atoms'_spins": 0.89, "shells_with_the_same_sign_of_a": "8 of 8", "same_strongest_shell": true, "mean_change_in_the_largest_principal_value_percent": 14}, "r²SCAN": {"overlap_of_the_atoms'_spins": 0.81, "shells_with_the_same_sign_of_a": "8 of 8", "same_strongest_shell": true, "mean_change_in_the_largest_principal_value_percent": 18}, "PBEsol": {"overlap_of_the_atoms'_spins": 0.59, "shells_with_the_same_sign_of_a": "8 of 8", "same_strongest_shell": false, "mean_change_in_the_largest_principal_value_percent": 43}}, "host_crystal": {"space_group": "P6_3mc", "primitive_cell_Å": ["3.1839 0.0000 0.0000", "-1.5920 2.7574 0.0000", "0.0000 0.0000 5.1846"], "supercell_matrix": [[3, -1, 1], [-2, -3, 2], [1, -2, -2]], "nearest_image_Å": 12.6}, "run_times": ["a rough start in PBEsol or PBEsol+U, an HSE06 relaxation, and the couplings in HSE06 and then in the three other methods, and in PBEsol on a mesh, in VASP (157 atoms): 24,821 s on 32 vCPUs (AMD EPYC)."]}